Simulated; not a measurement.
{"formula": "Y2Ti2O7", "space_group": "Fd-3m", "property": "Seebeck coefficient against doping and temperature", "of": {"carriers": "holes"}, "method": {"name": "Boltzmann equation at a constant relaxation time, on HSE06's bands with spin–orbit coupling, as our own script fitted them to its levels and r²SCAN's", "program": "The DFT code and BoltzTraP2 26.3.1", "known_error": "In our only tests with gaps over 1 eV in r²SCAN, on three oxides and TiCoSb, whose gaps reach 2.2 eV, it fell short of all 14 measured coefficients, typically by a third."}, "notes": ["BoltzTraP2 interpolated the bands from 72 k-points that symmetry leaves distinct, and misses further points near the edges by about 2 meV.", "Each mass is that of one parabolic band with as many holes and the same conductivity or Seebeck coefficient.", "While one sign of carrier conducts, the coefficient depends on how the relaxation time changes with energy, and not on its length. The second set of values has scattering in proportion to the density of states, which in doped crystals missed measurements by more, nearly always falling short, and sometimes had the wrong sign.", "Doping only moves the Fermi level in the static crystal's bands, which is crude at 10²¹ per cm³. Phonon drag and polarons are left out, and whether the crystal can be so doped or so heated isn't calculated.", "The remaining notes are on the crystal's structure and ground state.", "A real form can lie above another if it is made at high pressure or temperature. DFT can also misrank two forms, as r²SCAN puts rutile above anatase, and hcp Co above bcc.", "In a wide-gap oxide of Ti, V, Nb, Ta, Mo or W, the gap in r²SCAN is typically 0 to 15% below the measured edge of absorption, by our tests."], "caution": "Some of these results are doubtful; see the notes after them.", "values": {"net_doping_per_cm3": [1e+18, 1e+19, 1e+20, 1e+21], "seebeck_coefficient_microvolt_per_K": {"300 K": [700, 502, 307, 130], "600 K": [777, 578, 381, 186], "900 K": [808, 609, 411, 212]}, "seebeck_coefficient_with_scattering_by_density_of_states_microvolt_per_K": {"300 K": [641, 443, 249, 83], "600 K": [729, 531, 334, 146], "900 K": [781, 582, 385, 192]}, "conductivity_over_relaxation_time_1e18_per_ohm_m_s": {"300 K": [0.023, 0.23, 2.3, 21], "600 K": [0.019, 0.19, 1.8, 17], "900 K": [0.015, 0.15, 1.4, 13]}, "fermi_level_below_the_valence_band_top_eV": {"300 K": [-0.15, -0.09, -0.02, 0.06], "600 K": [-0.35, -0.23, -0.11, 0.02], "900 K": [-0.58, -0.4, -0.22, -0.03]}, "conductivity_mass_in_electron_masses": {"300 K": [1.2, 1.2, 1.2, 1.3], "600 K": [1.5, 1.5, 1.5, 1.7], "900 K": [1.9, 1.9, 1.9, 2.1]}, "seebeck_mass_in_electron_masses": {"300 K": [5.0, 5.0, 5.0, 5.0], "600 K": [4.5, 4.5, 4.5, 4.3], "900 K": [3.8, 3.8, 3.8, 3.6]}, "highest_power_factor_over_relaxation_time_1e10_W_per_m_K2_s": {"300 K": 36, "600 K": 59, "900 K": 61}, "doping_at_that_power_factor_per_cm3": {"300 K": 8e+20, "600 K": 1e+21, "900 K": 1e+21}, "seebeck_coefficient_at_that_power_factor_microvolt_per_K": {"300 K": 148, "600 K": 186, "900 K": 212}, "gap_of_these_bands_eV": 4.5}, "structure": {"origin_choice": 2, "cell": {"a": 10.095}, "sites": [["Y", "16c", 0, 0, 0], ["Ti", "16d", 0.5, 0.5, 0.5], ["O", "8a", 0.125, 0.125, 0.125], ["O", "48f", 0.4204, 0.125, 0.125]], "relaxed_in": "r²SCAN", "starting_structure": "a measured one from the Crystallography Open Database"}, "ground_state": {"method": "r²SCAN", "program": "dft", "energy_above_hull_meV_per_atom": 9, "magnetic_order": "none"}, "notes_on_the_results": {"notes": ["The bands are r²SCAN's, corrected by a fit to HSE06's own levels at 33 k-points. Near the edges the fit misses a point that is left out of it by about 6 meV, on average.", "The bands have a gap of 4.50 eV, against a gap of 3.28 eV in r²SCAN with spin–orbit coupling.", "Within 0.3 eV of their top, the valence bands have maxima at X (3 valleys, shared by 2 bands), at Γ (one valley, shared by 2 bands) and at Γ (one valley, 0.05 eV lower). Valleys with a barrier of under 15 meV between them count as one.", "The highest power factor is sought among the dopings of 10¹⁷ to 10²¹ per cm³ that give the coefficient the carriers' own sign, and leave the Fermi level within 0.5 eV of the gap. At 600 and 900 K it is still rising at one of those limits.", "The remaining notes are on the crystal's structure and ground state.", "The crystal lies 9 meV per atom above another structure of this formula, one built by analogy with a form of Nd₂Ti₂O₇, in space group P2_1."]}, "run_times": {"this_property": ["r²SCAN+SOC single point with band energies, 5 runs (22 atoms, 4×4×4 k-mesh): from 16 s (bands at 3 k-points) to 2.1 min (bands at 68 k-points) on 16 vCPUs (AMD EPYC), summing to 3.8 min.", "Gaussian-process model of a hybrid's correction to the bands, 3 runs: 1 to 2 s each on 4 vCPUs (AMD EPYC), summing to 4 s.", "HSE06+SOC single point with band energies, 3 runs (22 atoms, 16 k-points, light settings): from 5.1 min (bands at 9 k-points) to 19 min (bands at 12 k-points) on 32 vCPUs (AMD EPYC), summing to 39 min.", "BoltzTraP2, band interpolation and Boltzmann transport (22 atoms, 20 bands, 72 irreducible k-points): 14 s on 4 vCPUs (AMD EPYC).", "BoltzTraP2, band interpolation and search for valleys (22 atoms, 20 bands, 72 irreducible k-points): 3 s on 4 vCPUs (AMD EPYC).", "Together these used 22 vCPU-hours."]}}